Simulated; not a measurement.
{"formula": "ScNbGaC", "space_group": "P-6m2", "property": "Bader charges", "method": {"name": "r²SCAN, with Bader's analysis of the density", "program": "our DFT code", "known_error": "In our tests on over 100 crystals, our DFT code's and VASP's mean charges of an element differed by 0.01 e in the median, and by about 0.3 e at most, in perchlorates, where our DFT code's match a calculation with all the electrons."}, "notes": ["Sites are numbered by element in the order of the structure's list, and are given only where an element's atoms differ by 0.05 e or more.", "A Bader charge is not an oxidation state: in a salt it's usually smaller, and in an alloy it also counts how the atoms share the space.", "Our own script averages the atoms' charges, and gives any maximum of the density on a bond between two like atoms of a non-metal or metalloid to those atoms.", "Electrons between the atoms, as in an electride, count as an atom's unless the density has a maximum there."], "values": {"mean_charges_e": {"Sc": 1.57, "Nb": 1.35, "Ga": -0.91, "C": -2.0}, "charges_of_unlike_sites_e": {"Ga1": -0.71, "Ga2": -1.12}, "mean_basin_volumes_Å3": {"Sc": 10.6, "Nb": 14.0, "Ga": 23.6, "C": 13.6}}, "structure": {"cell": {"a": 3.187, "c": 14.039}, "sites": [["Sc", "2g", 0, 0, 0.3316], ["Nb", "2h", "1/3", "2/3", 0.1549], ["Ga", "1a", 0, 0, 0], ["Ga", "1d", "1/3", "2/3", 0.5], ["C", "2i", "2/3", "1/3", 0.2382]], "relaxed_in": "r²SCAN", "starting_structure": "a calculated one, made by putting other elements into a structure from the Materials Project or the Crystallography Open Database and relaxing it with the learned potential PET-OMat"}, "ground_state": {"method": "r²SCAN", "program": "our DFT code", "energy_above_hull_meV_per_atom": 41, "magnetic_order": "none"}, "run_times": {"this_property": ["Our DFT code, r²SCAN single point with Bader charges (8 atoms, 1,024 k-points): 36 s on 4 vCPUs (AMD EPYC)."]}}